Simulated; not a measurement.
{"formula": "NaPuSiS4", "space_group": "P-1", "property": "refractive index and optical absorption", "method": {"name": "r²SCAN by independent particles, moved to HSE06's gap, without excitons, local fields, phonons or spin–orbit coupling", "program": "dft", "known_error": "We have no test on magnets, and in our tests on 54 other crystals with direct gaps over 1.2 eV, it missed the refractive index measured below the gap by 3% on average."}, "notes": ["Spin–orbit coupling, which is left out, splits a partly filled f shell, and may change the gap and this spectrum markedly.", "The onsets share the error of HSE06's gap. We have no test on such magnets, and in our tests on four magnetic dioxides of actinides HSE06 missed the measured gap by 0.3 eV on average.", "The remaining notes are on the crystal's structure and ground state.", "A partly filled 5f shell has several states in r²SCAN, and a calculation can end in one that is up to 0.1 eV per atom above the lowest, with another gap and another ranking of the magnetic orders. An order of the 5f electrons can distort a crystal far more here than it really does: in our tests it strained a cubic one by 3.5%.", "r²SCAN puts the filled 5f levels of plutonium too high and the empty ones too low, so the real gap may be much wider than r²SCAN's.", "With spin–orbit coupling a gap in r²SCAN is usually too narrow, so it needn't be nearer the real one than the gap without.", "r²SCAN can choose the wrong magnetic order, or give one to a crystal that really has none."], "caution": "Some of these results are doubtful; see the notes after them.", "values": {"refractive_index_at_long_wavelengths": 2.11, "electronic_permittivity": 4.45, "refractive_index_at_589_nm": 2.18, "refractive_index_at_589_nm_by_polarisation": {"at 27° from c": 2.1, "at 24° from b": 2.2, "at 6° from a": 2.24}, "birefringence_at_long_wavelengths": 0.113, "birefringence_at_589_nm": 0.139, "abbe_number": 17, "onset_of_direct_absorption_at_1_per_μm_eV": 2.9, "onset_above_band_gap_eV": 0.03, "onset_of_direct_absorption_at_10_per_μm_eV": 4.5, "direct_absorption_at_589_nm_per_μm": 0, "efficiency_of_an_ideal_solar_cell_0.5_μm_thick_by_direct_absorption_percent": 5.5}, "structure": {"cell": {"a": 6.508, "b": 6.747, "c": 7.936, "alpha": 87.45, "beta": 72.05, "gamma": 84.84}, "sites": [["Na", "2i", 0.2314, 0.1984, 0.0582], ["Pu", "2i", 0.2719, 0.2907, 0.55], ["Si", "2i", 0.2747, 0.7562, 0.3086], ["S", "2i", 0.0694, 0.7916, 0.1496], ["S", "2i", 0.0901, 0.7149, 0.5799], ["S", "2i", 0.4755, 0.996, 0.2778], ["S", "2i", 0.4923, 0.4921, 0.7556]], "relaxed_in": "r²SCAN", "starting_structure": "a calculated one from the Alexandria database"}, "ground_state": {"method": "r²SCAN", "program": "dft", "energy_above_hull_meV_per_atom": 0, "magnetic_order": "ferromagnetic", "kind_of_order_is_decided_in_this_method": false}, "notes_on_the_results": {"notes": ["Every transition is moved up by 2.04 eV, which makes the least direct gap 2.87 eV, as in HSE06. That is also its band gap.", "The transition across r²SCAN's least direct gap, at Γ, is forbidden or nearly so: its Kane energy 2|p|²/m is under 0.01 eV. No transition at that point up to 3.0 eV higher has a mean Kane energy of 1 eV.", "Some polarisation reaches 1 per μm at 2.89 eV, and at 3.16 eV all of them do, a spread of 0.27 eV. The first polarisation lies at 33° from a and the last at 38° from c, 69° apart.", "Up to 10 eV, the mean ε₂, smoothed by 0.1 eV, has peaks of 0.69 at 3.2 eV, 1.6 at 5.0 eV and 8.1 at 9.5 eV.", "Sunlight (AM1.5G) offers 2.6 mA/cm² above the band gap of 2.87 eV, of which a film 500 nm thick on a mirror, with no reflection at its front, absorbs 2.3. With only the radiative loss of a perfect absorber with that gap, a film's efficiency would be 5.5%. That is as uncertain as the absorption near the edge.", "The shift exceeds the gap that it corrects, so the strength of the absorption near the edge is uncertain. Where that absorption is strong, the index is uncertain too, even at long wavelengths. In a magnet one shift for all transitions is crude, and those within an ion's own shell, which colour many such crystals, are missing. With Pu, spin–orbit coupling could lower the edge by anything from almost nothing to about 1.2 eV, and no value from this spectrum is corrected for that. If p, d or f levels of Pu form a band edge, spin–orbit coupling mixes them, which can brighten a weak or forbidden transition, though not one that parity forbids, and can shrink the spread between polarisations. r²SCAN misplaces the f levels of Pu, so the transitions from or to them are unreliable.", "The remaining notes are on the crystal's structure and ground state.", "The crystal's relaxation began in space group P2_1/m with 14 atoms in the primitive cell, and didn't keep that symmetry.", "One compound that might be among its lowest competing phases, Pu₄Si₃S₁₂ (structure by analogy, space group R3c, with 38 atoms in its primitive cell), went uncalculated, so the energy above the hull may be too low.", "The ground state's moments on plutonium are the spins alone, without the orbital moments that spin–orbit coupling brings. The real moments on plutonium, and their order, may be quite different, or they may vanish.", "The magnetic order is undecided, since an order that lay near or below parallel spins in rougher runs has no final run on this structure."]}, "run_times": {"this_property": ["HSE06 single point with band energies, 2 runs (14 atoms, 24 k-points, bands at 4 k-points, spin-polarised): 11 to 13 min each on 16 vCPUs (Intel Xeon).", "PBEsol+U single point, 2 runs (14 atoms, 12 k-points, spin-polarised): 20 to 69 s each on 4 vCPUs (Intel Xeon).", "PBEsol+U search for the lowest filling of the orbitals (14 atoms, 12 k-points, spin-polarised, light settings): 1.7 min on 4 vCPUs (Intel Xeon).", "r²SCAN single point with independent-particle optics, 2 runs (14 atoms, 120 k-points, spin-polarised): 2.1 min (1 k-point for the optics, 45 empty bands) and 17 min (86 empty bands, k·p interpolation between the k-points) on 16 vCPUs (Intel Xeon).", "Together these used 11 vCPU-hours."]}}